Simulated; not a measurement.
{"formula": "ZnSnWO6", "space_group": "P-31c", "property": "band gap", "method": {"name": "HSE06, without phonons or spin–orbit coupling, but for the values that name the coupling", "program": "dft", "known_error": "In our tests on 25 oxides of early transition metals to which it gave 2 to 4 eV, HSE06 missed the measured gap, mostly an edge of absorption, by 0.4 eV on average, and was usually too wide."}, "notes": ["HSE06's band edges were sought on its k-mesh, at points where the ground state's bands lie at or near their edges, and where its own levels pointed to a narrower gap. So a place that symmetry doesn't fix is usually taken from those bands, and is only rough.", "The change that spin–orbit coupling makes to the gap is from HSE06 made self-consistent with it.", "Coordinates of k are in the reciprocal axes of the conventional cell."], "values": {"band_gap_eV": 3.88, "gap_type": "indirect", "valence_top_at": "M", "conduction_bottom_at": "near k = (0.35, 0.31, 0.17)", "least_direct_gap_eV": 4.01, "least_direct_gap_at": "near k = (0.35, 0.3, 0.06)", "band_gap_with_spin_orbit_eV": 3.86, "least_direct_gap_with_spin_orbit_eV": 3.99}, "structure": {"cell": {"a": 5.073, "c": 9.018}, "sites": [["Zn", "2c", "1/3", "2/3", 0.25], ["Sn", "2b", 0, 0, 0], ["W", "2d", "2/3", "1/3", 0.25], ["O", "12i", 0.0272, 0.3499, 0.6298]], "relaxed_in": "r²SCAN", "starting_structure": "a calculated one from the Alexandria database"}, "ground_state": {"method": "r²SCAN", "program": "dft", "energy_above_hull_meV_per_atom": 110, "band_gap_eV": 2.84, "band_gap_with_spin_orbit_eV": 2.81, "magnetic_order": "none"}, "run_times": {"this_property": ["HSE06 single point with band energies, 2 runs (18 atoms): 19 s (48 k-points, bands at 6 k-points) and 30 s (32 k-points, bands at 2 k-points) on 16 vCPUs.", "HSE06+SOC single point with band energies (18 atoms, 32 k-points, bands at 2 k-points): 2.7 min on 16 vCPUs (AMD EPYC).", "Together these used 56 vCPU-minutes."]}}